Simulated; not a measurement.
{"fragment": "MoOCl4", "formula": "MoOCl4", "face": "Mo(110)", "about": "Part of a network of reactions for the thermal atomic layer deposition of Mo on itself. The slab was cut from the crystal at rev-vdW-DF2's lattice (a = 3.149 Å), and is 6.7 Å thick, with its lowest 50% of atoms held. In rev-vdW-DF2's tests of this slab with Cl, CO and an adatom, a finer k-mesh than the energies' moved an energy of adsorption by up to 0.03 eV (1.5%), a wider cell (where the site was the same) by 0.02 eV (0.8%), and more held layers by 0.02 eV (0.9%), where the percentages are of those energies' mean size. ", "method": "Plane-wave PAW DFT. rev-vdW-DF2 made the structures and vibrations, from starts that learned potentials proposed, and r²SCAN+rVV10, optB88-vdW and RPBE are single points on those structures. optB88-vdW is close kin to rev-vdW-DF2, so their agreement shows little, and RPBE has no dispersion, so it binds large fragments too weakly. A star marks what is adsorbed. Each fragment is alone in its cell on a clean face, where a film that grows is crowded and rough. Energies are electronic, with no zero-point energy unless they say so. The slab is Mo64, with its lowest 32 atoms held, in a cell of 1.12 nm² by 25 Å, with a dipole correction. Its k-mesh is 2×2 shifted for structures and 3×3 for energies, which are extrapolated from a Gaussian smearing of 0.2 eV. Each energy had a search for lower electronic states. rev-vdW-DF2's also tested for a magnet, and the other methods have spin only where it found one. Free molecules and solids were relaxed in rev-vdW-DF2 too, in cells and meshes of their own, and each method has one cutoff for them and the slab. Atoms count as bonded within 1.22 times the sum of their covalent radii plus 0.1 Å, and hollows of different stacking aren't told apart. Wavenumbers are with the slab held still, so by the reduced mass the stretch of a bond to one of its atoms is too low, by up to about half where that atom is much the lighter.", "search": "The learned potential PET-MAD relaxed 64 starts, which were made by bringing the free molecule down onto the face, and as that could put its centre on the slab, 48 more that were docked. It then tried 32 changes to the lowest. Another learned potential relaxed 96 more starts. DFT relaxed 4 of the proposed structures. Its state came from none of those searches' starts, but from a second search or a saddle's descent.", "known_errors": ["Against 9 binding energies of H, O and small molecules on Ru, Rh and Ir, derived from measurements, the mean absolute error was 0.33 eV (29% of the mean size) in rev-vdW-DF2, 0.49 (43%) in r²SCAN+rVV10, 0.33 (29%) in optB88-vdW and 0.29 (25%) in RPBE. In rev-vdW-DF2, all of them were too strong. RPBE's error is mostly that of NH₃ and two alkanes, which it binds too weakly or not at all. In rev-vdW-DF2, 7 differences between them of over 0.2 eV (0.61 on average) were 25% off, and 100% had the right sign. So rev-vdW-DF2 missed our pass mark (0.2 eV and 25%, with differences under 50% off and 85% right in sign). Trends between faces are barely tested. No measured case had a halogen, a precursor or a large ligand, or was on Mo or a compound.", "In all 26 whole reactions that were checked against tabulated enthalpies (of metal halides, carbonyls and RuO₄), all four methods put the way from the gaseous precursor to the film too far uphill, by a mean 1.6 to 1.9 eV a molecule (47% to 57% of the mean size). Their spread doesn't show this error, and how it's shared among the steps is unknown.", "A random 75 early fragments were searched again, about three times as hard and from another seed. In rev-vdW-DF2 that found a state over 0.1 eV lower (3% of a mean formation energy) in 6 of them, by at most 0.8 eV. The larger ones among them had had about 50 to 65 starts on PET-MAD, where later ones have 112."], "first_starts_that_became_something_else_on_PET-MAD": {"MoOCl2* + 2 Cl*": 29, "MoOCl* + 3 Cl*": 22, "MoOCl3* + Cl*": 11, "MoCl* + 3 Cl* + O*": 1}, "adsorption_energy_eV": {"reaction": "MoOCl4(g) → MoOCl4*", "rev-vdW-DF2": -6.07, "r²SCAN+rVV10": -6.79, "optB88-vdW": -5.98, "RPBE": -3.88, "range": "2.91 eV, 51% of their mean size (0.81 eV without RPBE)", "signs": "agree"}, "formation_energy_eV": {"reaction": "Mo(solid) + 4 HCl(g) + H2O(g) → MoOCl4* + 3 H2(g)", "rev-vdW-DF2": -6.87, "r²SCAN+rVV10": -7.48, "optB88-vdW": -7.14, "RPBE": -4.56, "range": "2.92 eV, 45% of their mean size (0.61 eV without RPBE)", "signs": "agree"}, "desorption": {"about": "Whole, by detailed balance with an ideal gas, assuming that every collision sticks with no barrier, on 15 sites a nm². It may react sooner. The adsorbate's atoms vibrate harmonically on a rigid slab, with imaginary modes and those under 50 cm⁻¹ raised to that, which understates the entropy of what is loosely bound.", "°C": [200, 300, 400], "rev-vdW-DF2_zero_point_change_on_adsorbing_eV": -0.01, "free_energy_of_adsorption_at_10_Pa_eV": {"rev-vdW-DF2": [-4.72, -4.45, -4.18], "r²SCAN+rVV10": [-5.44, -5.17, -4.9], "optB88-vdW": [-4.63, -4.36, -4.09], "RPBE": [-2.53, -2.26, -1.99]}, "log10_rate_constant_per_s": {"rev-vdW-DF2": [-46.6, -35.5, -27.7], "r²SCAN+rVV10": [-54.3, -41.8, -33.1], "optB88-vdW": [-45.6, -34.7, -27.0], "RPBE": [-23.3, -16.2, -11.3], "range": [31.0, 25.6, 21.8], "range_without_RPBE": [8.7, 7.1, 6.1]}}, "in_rev-vdW-DF2": {"bonded": "Mo to 4 Mo; Cl to 3 Mo (×2); Cl to 2 Mo; O to 3 Mo", "bonds_to_the_slab_Å": {"Mo1–Mo(s)": [2.53, 2.62, 2.77, 2.96], "Cl2–Mo(s)": [2.59, 2.7, 2.75], "Cl3–Mo(s)": [2.54, 2.65], "Cl4–Mo(s)": [2.6, 2.65, 2.7], "O6–Mo(s)": [2.11, 2.13, 2.13]}, "own_bonds_Å": {"Mo1–Cl2": 2.55, "Mo1–Cl3": 2.56, "Mo1–Cl4": 2.56, "Mo1–Cl5": 2.36, "Mo1–O6": 2.15}, "bader_charge_e": -2.28, "bader_charges_e": {"Mo1": 1.05, "Cl2": -0.56, "Cl3": -0.55, "Cl4": -0.59, "Cl5": -0.55, "O6": -1.09}, "work_function_eV": {"clean": 4.84, "with_it": 5.42}, "d_band_centre_of_the_bonded_atoms_when_clean_eV": -0.21, "largest_move_of_a_slab_atom_Å": 0.15, "wavenumbers_cm-1": "49 53 68 81 110 135 146 170 178 193 200 217 226 241 341 348 404 443", "poses_and_their_eV_above_it_on_the_structures_mesh": [["Mo to 4 Mo; Cl to 3 Mo (×2); Cl to 2 Mo; O to 3 Mo", 0.0], ["Mo to 3 Mo; Cl to 2 Mo (×2); Cl to 3 Mo; O to 3 Mo", 0.17]], "structure_Å": "Mo1 0.00 0.00 1.97; Cl2 2.49 0.53 2.15; Cl3 -2.40 -0.85 2.24; Cl4 -0.52 2.50 2.13; Cl5 0.11 -0.25 4.32; O6 0.33 -2.04 1.40; Mo(s) 1.74 -1.09 0.12; Mo(s) 0.98 1.54 0.10; Mo(s) -1.03 -1.19 0.00; Mo(s) -1.75 1.46 0.08; Mo(s) 3.66 1.45 0.03; Mo(s) -3.69 -1.04 0.06; Mo(s) -0.02 4.07 0.06; Mo(s) 0.04 -3.69 0.11"}, "doubts": ["Some of these results are doubtful; see the notes after them."], "notes_on_the_results": {"doubts": ["In DFT 2 of its 4 starts didn't stay whole, and the lowest of those became MoOCl2* + 2 Cl*, so this minimum may be a high and short-lived one, whose energy is no guide to how strongly the face binds it."]}, "run_times": ["a search for a fragment's poses with the learned potential PET-MAD (70 atoms): 375 s on 16 vCPUs (AMD EPYC).", "relaxations with a learned potential, and not DFT (70 atoms): 22 s on one shared H100.", "rev-vdW-DF2 relaxation of a slab, 5 runs (64 to 70 atoms): 29 to 243 s each on 16 vCPUs (AMD EPYC).", "rev-vdW-DF2 single point on a slab, with a search for lower electronic states, 3 runs (64 to 70 atoms): 20 to 281 s each on 16 vCPUs (AMD EPYC).", "r²SCAN+rVV10 single point on a slab, with a search for lower electronic states, 2 runs (64 to 70 atoms): 131 to 166 s each on 16 vCPUs (AMD EPYC).", "optB88-vdW single point on a slab, with a search for lower electronic states, 2 runs (64 to 70 atoms): 38 to 41 s each on 16 vCPUs (AMD EPYC).", "RPBE single point on a slab, with a search for lower electronic states, 2 runs (64 to 70 atoms): 37 to 45 s each on 16 vCPUs (AMD EPYC).", "rev-vdW-DF2 force constants of an adsorbate by finite differences in the DFT code (70 atoms): 425 s on 16 vCPUs (AMD EPYC)."]}